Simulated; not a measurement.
{"material": "amorphous SiO₂/largely crystalline HfO₂ with an oxide layer of 75% Ce and 25% Ta", "family": "dipole layers between amorphous silica and largely crystalline hafnia", "design": {"dopant": "Ce", "codopant": "Ta", "share": 25}, "added_cations_1e14_per_cm2": {"Ce": 5.44, "Ta": 1.81}, "method": "Learned potentials made this structure. NEP89 quenched the two films, and PET-MAD relaxed them, and then, with every mass set to 25 u, melted the middle of the stack at 5000 K, held it at 3200 K for 4.5 ps, cooled it to 1400 K in 9 ps and then to 100 K, and relaxed it. r²SCAN at 500 eV (PAW, Γ point, dipole correction) then relaxed it for up to 12 steps, towards 0.12 eV/Å. Atoms tagged 0 stayed where the potentials put them, and those tagged 2 moved as one body. The undoped stacks' and crystalline oxides' values were calculated beforehand in the DFT code, with the same PAW files. A threshold shift is the vacuum step of a blank, which is the same stack with a layer of HfO₂, less this stack's.", "check_against_measurements": "This method missed its check: for six elements, differences between mean shifts were 0.32 V off, where 0.25 was allowed and predicting no change gives 0.44. That supports a large change's direction, and not its size. The other quantities are unchecked. No measured shift was compared for Ce.", "limits": "There is no silicon channel, gate metal or fixed charge, and the layer was put at the interface by hand. The potentials have no explicit long-range electrostatics. PET-MAD's energies favour large dipoles more than r²SCAN's do, so it probably exaggerates differences between layers. The slab's free faces can set its gap. The melt's height is fixed by an assumed volume for each oxide, which the added thickness mostly repeats.", "note": "This is one small glass. Its step scatters from glass to glass by 0.6 to 1.2 V, depending on the layer, so only the mean of many is a prediction. A state's shares are as the DFT code divides it among the atoms, and another division would give other shares.", "zero_of_the_shifts": "The blank only adds HfO₂ to HfO₂, which should shift nothing, yet its vacuum step lies 0.26 ± 0.05 V from that of the stack with no layer, for an unknown cause. So the zero of these shifts is unsure by about that much, and those from the blank were mostly more negative than the measured ones.", "threshold_shift_of_all_cells_V": {"mean": -0.373, "standard_error": 0.055, "cells": 120, "mean_from_the_stack_with_no_layer": -0.098}, "r2SCAN": {"vacuum_step_hafnia_less_silica_eV": -1.435, "slab_gap_eV": 1.075, "highest_filled_state_shares": {"Si": 0.0, "O": 0.89, "Hf": 0.04, "Ce": 0.07, "Ta": 0.0}, "lowest_empty_state_shares": {"Si": 0.0, "O": 0.03, "Hf": 0.0, "Ce": 0.97, "Ta": 0.0}, "threshold_shift_V": -0.967, "largest_force_left_eV_per_angstrom": 0.532, "dopants": {"Ce": {"effective_coordination_number": 4.44, "oxygen_bond_angstrom": 2.216, "share_of_its_oxygens_on_Si": 0.62, "share_of_its_oxygens_on_Hf": 0.21}, "Ta": {"effective_coordination_number": 4.36, "oxygen_bond_angstrom": 1.907, "share_of_its_oxygens_on_Si": 0.22, "share_of_its_oxygens_on_Hf": 0.44}}, "Si_O_Si_bridges": 38, "oxygens_on_one_Si": 20, "O_O_bonds": 0}, "structure_from_the_learned_potentials": {"cell_angstrom": [10.5, 10.5, 30.0], "elements": "Si O O O O O Si Si Si O O Si O O O O Si O Si O O Si Si O O O Si O O Si O O Si Si O Si O Si O O Si Si Si O O O O O Si O O O O O O O O O Si O O O Si O Si O Si O O O Si O Hf Hf Hf O O O O O O O O O O O O Hf Hf Hf O O Hf Hf Hf O Hf Hf O Hf Hf O O O O O Hf O O O Hf Hf O Hf O O O Hf O Hf O O O O O O O O Hf O O O O O O Hf Hf Hf O Hf O O O O O O Ce Ce Ce O Ce O O O O O O O O O Ce O O O Ta Ta O Ce O", "tags": "1110001011101001010110000001010001111000110010010101001010110110100101012222112221122111111211222121212111221111211122122111122222122121222111221111111111111111111111111", "positions_angstrom": [[5.723, 6.503, 13.412], [9.394, 5.051, 9.951], [4.327, 10.29, 10.083], [1.648, 9.165, 5.832], [3.771, 7.743, 5.454], [7.476, 1.032, 6.095], [7.639, 7.27, 17.005], [8.667, 5.42, 8.508], [3.724, 7.203, 11.712], [8.393, 7.473, 18.492], [6.392, 1.203, 10.465], [5.131, 8.196, 6.241], [3.802, 5.154, 19.399], [7.151, 5.95, 8.388], [3.136, 3.356, 7.398], [7.241, 10.104, 12.438], [9.757, 3.975, 6.486], [6.907, 1.99, 13.09], [4.71, 3.02, 7.37], [4.422, 8.628, 12.094], [1.565, 4.425, 9.546], [0.182, 9.459, 6.448], [2.316, 7.725, 6.15], [6.136, 0.165, 8.117], [9.752, 8.157, 6.111], [8.655, 4.036, 7.675], [6.038, 0.501, 6.558], [4.658, 0.554, 12.691], [9.465, 2.635, 5.681], [0.474, 5.372, 10.4], [4.958, 1.707, 6.432], [1.26, 6.576, 5.731], [10.224, 6.617, 6.296], [3.866, 10.057, 11.636], [8.882, 0.173, 17.403], [5.545, 2.69, 10.449], [4.752, 6.03, 12.136], [5.891, 5.716, 7.4], [1.317, 1.88, 8.699], [0.708, 3.971, 7.203], [5.9, 10.342, 9.665], [9.686, 8.594, 15.088], [0.189, 0.71, 8.858], [9.818, 6.382, 7.867], [8.755, 4.057, 12.877], [0.458, 9.828, 8.024], [9.933, 0.17, 5.732], [0.033, 4.431, 14.629], [9.016, 1.282, 6.449], [0.657, 4.916, 11.968], [6.062, 6.858, 6.226], [10.319, 0.328, 10.374], [9.345, 1.273, 8.069], [4.539, 5.926, 8.291], [3.476, 7.376, 10.123], [2.402, 7.455, 7.761], [6.78, 7.536, 12.675], [9.585, 5.311, 5.558], [10.377, 3.997, 13.076], [2.33, 7.238, 12.536], [4.741, 8.423, 7.812], [2.302, 10.366, 11.789], [6.201, 0.542, 13.27], [5.104, 2.772, 8.914], [7.353, 8.669, 11.685], [5.697, 9.625, 5.735], [1.774, 3.389, 8.268], [0.7, 6.97, 10.354], [5.662, 4.224, 6.8], [6.506, 8.375, 16.822], [3.788, 7.325, 8.568], [6.634, 9.005, 10.226], [4.474, 4.62, 24.106], [7.974, 9.873, 24.124], [6.224, 1.956, 23.009], [7.974, 0.841, 22.732], [2.723, 7.47, 20.88], [1.291, 5.015, 19.054], [6.226, 8.578, 24.493], [4.475, 3.367, 22.521], [7.978, 8.622, 22.539], [0.217, 2.514, 18.681], [4.803, 10.196, 19.209], [6.222, 5.767, 24.539], [6.221, 0.522, 24.545], [2.36, 9.721, 14.722], [9.862, 9.844, 20.449], [2.783, 6.436, 18.284], [4.356, 8.621, 20.482], [4.792, 9.228, 17.316], [6.248, 7.811, 20.879], [4.474, 0.84, 22.724], [10.057, 6.109, 18.863], [0.783, 3.47, 20.293], [4.474, 9.874, 24.121], [0.974, 0.841, 22.725], [0.974, 4.622, 24.111], [7.933, 3.545, 20.472], [4.476, 8.62, 22.537], [6.337, 1.166, 19.084], [7.973, 4.62, 24.11], [2.575, 3.055, 14.313], [2.724, 0.524, 24.542], [9.697, 2.151, 20.927], [4.663, 2.325, 19.002], [3.09, 8.213, 16.728], [2.726, 7.21, 23.018], [9.721, 3.328, 24.484], [1.106, 10.484, 18.572], [8.71, 7.416, 15.73], [4.659, 3.772, 20.386], [1.092, 8.855, 20.319], [9.727, 8.58, 24.495], [8.117, 8.503, 20.391], [9.545, 4.728, 20.258], [0.354, 8.788, 16.22], [7.975, 6.096, 22.726], [9.723, 1.959, 23.013], [9.776, 5.037, 17.203], [9.726, 7.211, 23.019], [2.726, 5.769, 24.539], [2.734, 10.04, 20.526], [0.837, 1.35, 15.936], [9.794, 7.342, 20.812], [2.59, 2.444, 20.693], [2.725, 3.328, 24.477], [0.97, 3.368, 22.527], [9.725, 0.523, 24.546], [2.724, 1.957, 23.008], [7.974, 3.368, 22.524], [4.413, 7.729, 18.689], [9.724, 5.768, 24.539], [0.976, 6.093, 22.725], [8.835, 9.959, 14.867], [0.975, 8.619, 22.537], [9.627, 0.864, 19.095], [0.974, 9.875, 24.12], [6.225, 7.211, 23.017], [6.223, 3.326, 24.478], [2.964, 1.084, 19.031], [6.394, 4.713, 20.325], [6.2, 0.501, 17.199], [4.476, 6.093, 22.72], [2.724, 8.581, 24.491], [7.556, 10.267, 19.763], [6.622, 5.384, 14.137], [8.334, 2.34, 11.624], [2.554, 2.183, 12.664], [0.431, 8.696, 11.57], [6.191, 0.112, 14.799], [1.223, 3.606, 16.616], [0.223, 2.469, 12.599], [4.596, 7.139, 14.433], [0.009, 8.144, 13.758], [7.16, 5.739, 16.886], [7.962, 2.341, 18.863], [3.351, 0.243, 17.162], [2.355, 5.68, 16.491], [6.857, 3.588, 10.76], [6.293, 2.154, 20.957], [2.486, 7.448, 14.817], [8.895, 8.353, 11.364], [8.025, 2.422, 15.724], [1.063, 7.549, 18.744], [1.62, 10.276, 16.344], [7.729, 0.627, 15.974], [4.223, 2.814, 11.347], [8.223, 4.675, 15.368], [2.523, 2.683, 17.754]]}, "structure_after_r2SCAN": {"cell_angstrom": [10.5, 10.5, 30.0], "elements": "Si O O O O O Si Si Si O O Si O O O O Si O Si O O Si Si O O O Si O O Si O O Si Si O Si O Si O O Si Si Si O O O O O Si O O O O O O O O O Si O O O Si O Si O Si O O O Si O Hf Hf Hf O O O O O O O O O O O O Hf Hf Hf O O Hf Hf Hf O Hf Hf O Hf Hf O O O O O Hf O O O Hf Hf O Hf O O O Hf O Hf O O O O O O O O Hf O O O O O O Hf Hf Hf O Hf O O O O O O Ce Ce Ce O Ce O O O O O O O O O Ce O O O Ta Ta O Ce O", "tags": "1110001011101001010110000001010001111000110010010101001010110110100101012222112221122111111211222121212111221111211122122111122222122121222111221111111111111111111111111", "positions_angstrom": [[5.842, 6.602, 13.384], [9.402, 5.053, 9.944], [4.427, 10.318, 10.083], [1.648, 9.165, 5.832], [3.771, 7.743, 5.454], [7.476, 1.032, 6.095], [8.118, 8.187, 16.938], [8.667, 5.42, 8.508], [3.749, 7.245, 11.719], [9.034, 8.359, 18.31], [6.433, 1.283, 10.514], [5.131, 8.196, 6.241], [4.407, 6.141, 19.06], [7.151, 5.95, 8.388], [3.136, 3.356, 7.398], [7.246, 9.953, 12.566], [9.757, 3.975, 6.486], [7.187, 1.821, 13.469], [4.71, 3.02, 7.37], [4.412, 8.698, 12.119], [1.584, 4.457, 9.502], [0.182, 9.459, 6.448], [2.316, 7.725, 6.15], [6.136, 0.165, 8.117], [9.752, 8.157, 6.111], [8.655, 4.036, 7.675], [6.038, 0.501, 6.558], [4.83, 0.587, 12.694], [9.465, 2.635, 5.681], [0.511, 5.443, 10.298], [4.958, 1.707, 6.432], [1.26, 6.576, 5.731], [10.224, 6.617, 6.296], [3.957, 10.172, 11.63], [9.297, 1.203, 17.036], [5.399, 2.666, 10.494], [4.729, 6.076, 12.249], [5.891, 5.716, 7.4], [1.317, 1.88, 8.699], [0.708, 3.971, 7.203], [5.996, 10.412, 9.678], [10.044, 9.346, 14.881], [0.189, 0.71, 8.858], [9.818, 6.382, 7.867], [8.879, 4.319, 12.756], [0.458, 9.828, 8.024], [9.933, 0.17, 5.732], [0.162, 4.922, 14.496], [9.016, 1.282, 6.449], [0.726, 5.1, 11.865], [6.062, 6.858, 6.226], [10.386, 0.324, 10.376], [9.345, 1.273, 8.069], [4.539, 5.926, 8.291], [3.532, 7.406, 10.132], [2.402, 7.455, 7.761], [6.885, 7.392, 12.394], [9.585, 5.311, 5.558], [10.511, 4.259, 13.038], [2.353, 7.352, 12.519], [4.741, 8.423, 7.812], [2.396, 10.448, 11.772], [6.292, 0.428, 13.409], [5.104, 2.772, 8.914], [7.478, 8.662, 11.623], [5.697, 9.625, 5.735], [1.774, 3.389, 8.268], [0.745, 7.025, 10.184], [5.662, 4.224, 6.8], [7.188, 9.468, 17.004], [3.788, 7.325, 8.568], [6.795, 9.104, 10.189], [5.091, 5.652, 23.775], [8.591, 10.905, 23.793], [6.841, 2.988, 22.678], [8.591, 1.873, 22.401], [3.324, 8.49, 20.563], [1.895, 5.957, 18.769], [6.842, 9.611, 24.162], [5.092, 4.4, 22.19], [8.594, 9.654, 22.208], [0.872, 3.408, 18.374], [5.415, 11.22, 18.85], [6.839, 6.8, 24.208], [6.838, 1.554, 24.214], [2.706, 10.73, 14.482], [10.434, 10.846, 20.163], [3.341, 7.401, 17.966], [4.957, 9.632, 20.104], [5.327, 10.246, 16.854], [6.845, 8.846, 20.536], [5.091, 1.872, 22.393], [10.663, 7.066, 18.652], [1.393, 4.416, 19.982], [5.09, 10.907, 23.79], [1.59, 1.874, 22.394], [1.591, 5.654, 23.78], [8.531, 4.554, 20.146], [5.093, 9.652, 22.206], [6.937, 2.176, 18.729], [8.589, 5.652, 23.778], [2.747, 3.762, 14.176], [3.341, 1.557, 24.211], [10.277, 3.12, 20.584], [5.266, 3.339, 18.684], [3.553, 9.154, 16.366], [3.342, 8.242, 22.687], [10.337, 4.36, 24.153], [1.554, 11.352, 18.261], [9.06, 8.208, 15.562], [5.271, 4.79, 20.066], [1.678, 9.849, 20.012], [10.344, 9.613, 24.164], [8.719, 9.524, 20.09], [10.182, 5.699, 20.04], [0.722, 9.618, 15.987], [8.591, 7.128, 22.395], [10.34, 2.991, 22.682], [10.187, 5.955, 17.041], [10.342, 8.244, 22.688], [3.343, 6.801, 24.208], [3.312, 11.052, 20.14], [1.25, 2.134, 15.696], [10.416, 8.355, 20.514], [3.222, 3.459, 20.371], [3.342, 4.361, 24.146], [1.586, 4.4, 22.196], [10.342, 1.556, 24.215], [3.341, 2.99, 22.676], [8.59, 4.401, 22.193], [4.886, 8.756, 18.318], [10.341, 6.801, 24.208], [1.592, 7.125, 22.394], [9.157, 10.667, 14.577], [1.591, 9.651, 22.206], [10.156, 1.836, 18.788], [1.591, 10.907, 23.789], [6.842, 8.243, 22.686], [6.84, 4.359, 24.147], [3.618, 2.105, 18.699], [7.003, 5.73, 20.035], [6.59, 1.656, 16.793], [5.092, 7.126, 22.389], [3.341, 9.613, 24.16], [8.174, 11.292, 19.41], [6.744, 5.568, 14.222], [8.256, 2.643, 11.745], [2.61, 2.171, 13.081], [0.579, 8.836, 11.358], [6.147, 0.047, 14.949], [1.733, 4.472, 16.283], [0.367, 2.704, 12.758], [4.925, 7.511, 14.394], [0.347, 8.79, 13.6], [7.468, 6.72, 16.839], [8.559, 3.38, 18.503], [3.78, 1.145, 16.888], [2.712, 6.63, 16.198], [6.61, 3.652, 11.002], [6.914, 3.152, 20.602], [2.893, 8.248, 14.56], [9.034, 8.405, 11.365], [8.486, 3.215, 15.42], [1.656, 8.507, 18.453], [1.992, 11.086, 16.233], [8.11, 1.441, 15.636], [4.067, 2.674, 11.355], [8.541, 5.453, 15.463], [3.158, 3.642, 17.358]]}, "run_times": ["melt and quench of 2 cells with the learned potential PET-MAD, 64 runs (169 atoms): 2,068 to 5,326 s each on 4 vCPUs (AMD EPYC, Intel Xeon).", "r²SCAN relaxation, 127 runs (169 atoms): 461 to 5,617 s each on 16 vCPUs (AMD EPYC, Intel Xeon).", "HSE06 single point, 4 runs (169 atoms): 771 to 1,297 s each on 16 vCPUs (AMD EPYC, Intel Xeon)."]}